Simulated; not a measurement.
{"formula": "Mg2SbSe", "space_group": "R-3m", "property": "orbital make-up of the electronic states", "method": {"name": "r²SCAN, with Löwdin's projections of the states", "program": "our DFT code", "known_error": "In our tests on 61 crystals, our DFT code and VASP agreed within 0.05 eV on a centre and 1 point on a share nine times in ten, but another choice of orbitals often changes a share by 10 to 60% of itself, and typically moves a centre by 0.1 eV, or by 0.3 for an early metal's d and 0.7 for a metal's p."}, "notes": ["Our DFT code projects the states on free atoms' orbitals, made orthogonal by Löwdin's method, and our own script averages over energy, so counts and shares are approximate.", "A shell's centre is the mean energy of the middle 80% of its filled states, over all its element's atoms, and its marks are the means around their 10% and 90% points. Its count includes its share of the bonds, so a formally empty shell has one too.", "Energies are from the Fermi level, and states are counted down to −17 eV. A shell may have gaps between its marks, so its centre is a mean and needn't be a level. Weight in a distant band can pull a mark far out, and the centre too.", "Densities of states are of both spins, and are converged to about 5%, except beside narrow peaks and in dips. Those at the Fermi level are averaged over about 0.1 eV, so beside a steep edge they take in its tail.", "The rest of the states lies in shells that aren't named, such as most elements' outer s, or in no orbital, as between the atoms. Most metals' empty p shells aren't projected on, so their neighbours' counts and shares take in part of that weight.", "These states are calculated without spin–orbit coupling, which would split Sb 5p and Se 4p."], "values": {"filled_shells": {"Sb 5s": {"electrons_per_atom": 1.9, "centre_eV": -9.25, "lower_mark_eV": -10.3, "upper_mark_eV": -6.0}, "Sb 5p": {"electrons_per_atom": 4.3, "centre_eV": -2.4, "lower_mark_eV": -4.9, "upper_mark_eV": -0.6}, "Se 4p": {"electrons_per_atom": 5.4, "centre_eV": -3.89, "lower_mark_eV": -5.6, "upper_mark_eV": -2.2}}, "states_at_the_fermi_level_per_eV_per_atom": 0.26, "mean_states_per_eV_per_atom_in_ranges_from_the_fermi_level": {"−1.5 to 0 eV": 0.22, "−0.3 to 0 eV": 0.23, "0 to 0.3 eV": 0.24, "0 to 1.5 eV": 0.19}, "shares_at_the_fermi_level_percent": {"Sb 5p": 89, "Se 4p": 2, "Sb 5s": 1, "the rest": 8}, "states_at_the_fermi_level_per_eV_per_atom_of_its_element": {"Sb 5s": 0.012, "Sb 5p": 0.93, "Se 4p": 0.019}}, "structure": {"cell": {"a": 3.845, "c": 21.431}, "sites": [["Mg", "6c", 0, 0, 0.2402], ["Sb", "3a", 0, 0, 0], ["Se", "3b", 0, 0, 0.5]], "relaxed_in": "r²SCAN", "starting_structure": "a calculated one from the Alexandria database"}, "ground_state": {"method": "r²SCAN", "program": "our DFT code", "energy_above_hull_meV_per_atom": 109, "magnetic_order": "none"}, "notes_on_the_results": {"notes": ["Within 1.5 eV of the Fermi level the density of states, per eV and atom and averaged over about 0.1 eV, is highest (0.52) at the lower end of that range. Within 1.5 eV of the Fermi level it is lowest (0.16) at +0.55 eV."]}, "run_times": {"this_property": ["Our DFT code, r²SCAN single point with density of states (4 atoms, 11×11×11 k-mesh, 20×20×20 k-mesh for the density of states): 11 s on 16 vCPUs (AMD EPYC)."]}}